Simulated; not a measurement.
{"formula": "TlPu2F8", "space_group": "C2/m", "property": "plasma frequency and Fermi velocity", "method": {"name": "r²SCAN+U (U = 1 eV on Pu)", "program": "The DFT code and BoltzTraP2 26.3.1", "known_error": "In our tests on 28 metals, its plasma frequencies missed the measured ones by 13% in the median and were mostly too high, most of all in the magnets Fe and FeSn, at 1.7 and 2.6 times the measured."}, "notes": ["BoltzTraP2 interpolated the bands from 1766 irreducible k-points. The sums over the Fermi surface are at 300 K, without spin–orbit coupling, averaged over magnetic domains. The plasma frequency is Drude's, unscreened. All electrons are taken to have one mean free path λ, which isn't calculated. Correlations that make electrons heavier are left out.", "In reality an actinide's 5f bands are much changed by spin–orbit coupling and by correlation, which are left out, so these figures are only a rough guide wherever those bands reach the Fermi level.", "These figures depend on the U, and this method can leave a real Mott insulator metallic.", "These are the figures of the magnetic order that is given, and can change much with that order.", "The remaining notes are on the crystal's structure and ground state.", "r²SCAN+U can choose the wrong magnetic order, or give one to a crystal that really has none."], "caution": "Some of these results are doubtful; see the notes after them.", "structure": {"cell": {"a": 7.136, "b": 11.044, "c": 4.442, "beta": 98.34}, "sites": [["Tl", "2a", 0, 0, 0], ["Pu", "4h", 0, 0.3244, 0.5], ["F", "4g", 0, 0.2658, 0], ["F", "4i", 0.3959, 0, 0.2424], ["F", "8j", 0.1908, 0.1486, 0.5751]], "relaxed_in": "r²SCAN+U (U = 1 eV on Pu)", "starting_structure": "a calculated one from the Alexandria database"}, "values": {"plasma_frequency_eV": 0.32, "rms_fermi_velocity_1e5_m_per_s": 0.27, "resistivity_times_mean_free_path_1e-16_ohm_m2": 138, "lowest_plasma_frequency_eV": 0.22, "highest_plasma_frequency_eV": 0.37, "resistivity_times_mean_free_path_along_best_axis_1e-16_ohm_m2": 107, "resistivity_times_mean_free_path_along_worst_axis_1e-16_ohm_m2": 249, "spin_polarisation_of_current_percent": 100}, "ground_state": {"method": "r²SCAN+U", "program": "dft", "energy_above_hull_meV_per_atom": 7, "magnetic_order": "ferromagnetic", "kind_of_order_is_decided_in_this_method": false}, "notes_on_the_results": {"notes": ["The plasma frequency is 0.37 eV along b, 0.36 at 7° from c and 0.22 at 7° from the normal to the bc plane, with a root mean square of 0.32.", "The resistivity times λ is 107 × 10⁻¹⁶ Ω m² along b, 119 at 8° from c and 249 at 8° from the normal to the bc plane, with a harmonic mean of 138.", "The mean plasma frequency is 0.32 eV for the majority spin and 0.00 eV for the minority spin, which add in squares. In these sums the two spins have 0.83 and 0.00 states per eV and atom. With one relaxation time, the current's spin polarisation is 100%, in favour of the majority spin.", "A plasma frequency under 0.2 eV may be mostly the k-mesh's noise.", "The remaining notes are on the crystal's structure and ground state.", "The ground state's moments on plutonium are the spins alone, without the orbital moments that spin–orbit coupling brings. The real moments on plutonium, and their order, may be quite different, or they may vanish.", "The magnetic order is undecided, since the lowest states are too close to rank with confidence.", "An order of the f orbitals strains the crystal by up to 0.6% and shifts atoms by up to 0.03 Å, which is averaged out in the structure that is given.", "The ground state's Fermi level lies about 0.1 eV above a gap of about 1.4 eV, with 1 electron between them for every 11 atoms, and about 0.1 eV below a gap of about 0.6 eV, with 1 hole between them for every 11 atoms.", "The crystal comes out as a metal with its U, which suits insulators: a U favours moments, and an order of charges or orbitals that would open a gap can be missed."]}, "run_times": {"this_property": ["r²SCAN+U single point with band energies, 6 runs (11 atoms, 560 k-points, spin-polarised): from 75 s (bands at 320 k-points) to 3.9 min (bands at 883 k-points) on 16 vCPUs, summing to 17 min.", "BoltzTraP2, band interpolation and Boltzmann transport, 3 runs (11 atoms, 2 bands): from 3 s (232 irreducible k-points) to 10 s (1,766 irreducible k-points) on 4 vCPUs (AMD EPYC), summing to 16 s.", "Together these used 4.6 vCPU-hours."]}}